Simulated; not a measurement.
{"series": "Cu adatoms on monoclinic HfO₂(-111), with different endings", "what_changes": "the surface's ending", "about": "These values are gathered from the members' own records, and the series may have further members that aren't given here. A pair of members is compared in the methods that have both. The methods disagree on it if two put it in opposite orders, each by more than any stated margin, and it's otherwise too close to tell if one is within that margin. Signs are counted likewise. A percentage is null where the mean size is within the margin. Agreement between methods doesn't show that they're right.", "quantities": [{"quantity": "barrier for hopping, in any other direction, in eV", "methods_and_checks": ["Plane-wave PAW in the DFT code. Sites and paths were searched on a learned potential that was corrected to each member's first method, and were converged in every semilocal one, while any hybrid's values are single points. A barrier for hopping is the highest saddle on the lowest route that was found from the adatom's lowest site to a copy of it, less that site's energy. On flat faces, mostly of metals, r²SCAN+rVV10's barriers have a median error of 26% against 87 measurements, which misses our mark of 20%. Only 9 of them weren't on metals."], "members": [{"member": "bare monoclinic HfO₂(-111)", "note": "Its own record lists a doubt.", "r²SCAN+rVV10": 0.764, "rev-vdW-DF2": 0.618, "PBEsol": 0.678, "HSE06": 0.726}, {"member": "hydroxylated monoclinic HfO₂(-111), with 2.3 terminal OH and 2.3 bridging OH per nm²", "note": "Its own record lists a doubt, and the adatom is only metastable on the surface. The search's lowest site opens no bond of the surface's caps. A separate start, with the atom inside one of the surface's bonds to H, ended with one O–H bond open, 0.25 eV lower in r²SCAN+rVV10. So any barriers are those of a metastable adatom, and the barrier to that reaction wasn't calculated. Any adsorption energy in this series is that of the opened structure.", "r²SCAN+rVV10": 0.567, "rev-vdW-DF2": 0.402, "PBEsol": 0.507, "HSE06": 0.523}], "agreement": {"margin": 0.02, "all methods": {"on_each_member's_sign": {"agree": 2, "disagree": 0}, "on_each_pair's_order": {"agree": 1, "disagree": 0}}, "rev-vdW-DF2 against r²SCAN+rVV10": {"on_each_member's_sign": {"agree": 2, "disagree": 0}, "on_each_pair's_order": {"agree": 1, "disagree": 0}, "mean_difference": -0.155, "mean_absolute_difference_as_percent_of_the_mean_size": 23.4, "mean_absolute_difference_in_changes_between_members_as_percent_of_their_mean_size": 9.6}, "PBEsol against r²SCAN+rVV10": {"on_each_member's_sign": {"agree": 2, "disagree": 0}, "on_each_pair's_order": {"agree": 1, "disagree": 0}, "mean_difference": -0.073, "mean_absolute_difference_as_percent_of_the_mean_size": 11.0, "mean_absolute_difference_in_changes_between_members_as_percent_of_their_mean_size": 13.2}, "HSE06 against r²SCAN+rVV10": {"on_each_member's_sign": {"agree": 2, "disagree": 0}, "on_each_pair's_order": {"agree": 1, "disagree": 0}, "mean_difference": -0.041, "mean_absolute_difference_as_percent_of_the_mean_size": 6.2, "mean_absolute_difference_in_changes_between_members_as_percent_of_their_mean_size": 3.0}}}, {"quantity": "adsorption energy, in eV", "methods_and_checks": ["Plane-wave PAW in the DFT code. Sites and paths were searched on a learned potential that was corrected to each member's first method, and were converged in every semilocal one, while any hybrid's values are single points. An adsorption energy is from the clean slab and the free atom, and is negative where the atom binds. Against 26 measured adsorption energies of metal atoms, nearly all on metals, r²SCAN+rVV10's median error is 26% (0.53 eV; always guessing the measured median gives 15%), and it binds too strongly in 21. That misses our mark of 10%."], "members": [{"member": "bare monoclinic HfO₂(-111)", "note": "Its own record lists a doubt.", "r²SCAN+rVV10": -1.669, "rev-vdW-DF2": -1.267, "PBEsol": -1.47, "HSE06+D3(BJ)": -1.291}, {"member": "hydroxylated monoclinic HfO₂(-111), with 2.3 terminal OH and 2.3 bridging OH per nm²", "note": "Its own record lists a doubt, and the adatom is only metastable on the surface. The search's lowest site opens no bond of the surface's caps. A separate start, with the atom inside one of the surface's bonds to H, ended with one O–H bond open, 0.25 eV lower in r²SCAN+rVV10. So any barriers are those of a metastable adatom, and the barrier to that reaction wasn't calculated. Any adsorption energy in this series is that of the opened structure.", "r²SCAN+rVV10": -1.794, "rev-vdW-DF2": -1.206, "PBEsol": -1.4}], "agreement": {"margin": 0.02, "all methods": {"on_each_member's_sign": {"agree": 2, "disagree": 0}, "on_each_pair's_order": {"agree": 0, "disagree": 1}}, "rev-vdW-DF2 against r²SCAN+rVV10": {"on_each_member's_sign": {"agree": 2, "disagree": 0}, "on_each_pair's_order": {"agree": 0, "disagree": 1}, "mean_difference": 0.495, "mean_absolute_difference_as_percent_of_the_mean_size": 28.6, "mean_absolute_difference_in_changes_between_members_as_percent_of_their_mean_size": 148.8}, "PBEsol against r²SCAN+rVV10": {"on_each_member's_sign": {"agree": 2, "disagree": 0}, "on_each_pair's_order": {"agree": 0, "disagree": 1}, "mean_difference": 0.297, "mean_absolute_difference_as_percent_of_the_mean_size": 17.1, "mean_absolute_difference_in_changes_between_members_as_percent_of_their_mean_size": 156.0}}}]}